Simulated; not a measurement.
{"formula": "Sr6CdSn(BO3)6", "space_group": "R-3", "property": "effective masses", "method": {"name": "r²SCAN without spin–orbit coupling or phonons, as the bare bands' conductivity masses, averaged over each edge's carriers at 300 K", "program": "The DFT code and BoltzTraP2 26.3.1", "known_error": "We have no test on bands as narrow as its holes', whose masses depend strongly on the functional, and whose real carriers often hop as small polarons, while in our tests the electrons' masses of 12 semiconductors were 8% off HSE06's."}, "notes": ["A carrier's mass is the harmonic mean over directions.", "The distance to the next band is the least at one k-point, among the states within 0.1 eV of the edge.", "Coordinates of k are in the reciprocal axes of the conventional cell.", "The remaining notes are on the crystal's structure and ground state.", "The gap in r²SCAN is typically 20 to 30% too narrow, by our tests."], "structure": {"cell": {"a": 12.254, "c": 9.199}, "sites": [["Sr", "18f", 0.0324, 0.4661, 0.3078], ["Cd", "3a", 0, 0, 0], ["Sn", "3b", 0, 0, 0.5], ["B", "18f", 0.0573, 0.1916, 0.2392], ["O", "18f", 0.0105, 0.264, 0.1868], ["O", "18f", 0.0285, 0.8677, 0.1591], ["O", "18f", 0.0371, 0.1591, 0.3874]], "relaxed_in": "r²SCAN", "starting_structure": "a calculated one from the Materials Cloud three-dimensional crystals database, as copied in the data set Massive Atomic Diversity"}, "values": {"electron_mass_mₑ": 0.6, "electron_masses_by_direction_mₑ": {"in the ab plane": 0.63, "along c": 0.54}, "electron_density_of_states_mass_mₑ": 0.59, "effective_density_of_conduction_states_at_300_K_per_cm3": 1.1e+19, "conduction_bottom_at": "Γ", "distance_to_the_next_conduction_band_eV": 1.56, "hole_mass_mₑ": 11, "hole_masses_by_direction_mₑ": {"in the ab plane": 9.6, "along c": 14}, "hole_density_of_states_mass_mₑ": 13, "effective_density_of_valence_states_at_300_K_per_cm3": 1.1e+21, "valence_top_at": "zone-boundary point k = (0, 1, 0.5)", "distance_to_the_next_valence_band_eV": 0.0}, "ground_state": {"method": "r²SCAN", "program": "dft", "energy_above_hull_meV_per_atom": 0, "magnetic_order": "none"}, "notes_on_the_results": {"notes": ["Two bands meet at the valence top."]}, "run_times": {"this_property": ["r²SCAN single point with band energies, 5 runs (32 atoms, 3×3×3 k-mesh): from 15 s (bands at 30 k-points) to 41 s (bands at 320 k-points) on 16 vCPUs (AMD EPYC), summing to 2.3 min.", "BoltzTraP2, band interpolation and Boltzmann transport (32 atoms, 7 bands, 283 irreducible k-points): 4 s on 4 vCPUs (Intel Xeon).", "Together these used 37 vCPU-minutes."]}}